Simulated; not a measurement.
{"formula": "Ca9In3O2", "space_group": "C2/m", "property": "a calculation that gave no result", "of": {"calculation": "small strains"}, "method": {"name": "small strains, for the crystal as relaxed in r²SCAN", "program": "The DFT code for the ground state"}, "notes": ["The remaining notes are on the crystal's structure and ground state.", "r²SCAN can give a metal moments that are too large, or that the real one lacks, and can choose the wrong order."], "structure": {"cell": {"a": 11.847, "b": 7.118, "c": 8.568, "beta": 93.55}, "sites": [["Ca", "2a", 0, 0, 0], ["Ca", "4e", 0.25, 0.25, 0], ["Ca", "4i", 0.3341, 0, 0.3219], ["Ca", "8j", 0.0915, 0.2379, 0.3236], ["In", "2b", 0, 0.5, 0], ["In", "4i", 0.1645, 0, 0.663], ["O", "4i", 0.1688, 0, 0.1646]], "relaxed_in": "r²SCAN", "starting_structure": "a calculated one from the Alexandria database"}, "ground_state": {"method": "r²SCAN", "program": "dft", "energy_above_hull_meV_per_atom": 22, "magnetic_order": "ferrimagnetic"}, "notes_on_the_results": {"notes": ["It was stopped before it finished.", "The remaining notes are on the crystal's structure and ground state.", "The crystal's relaxation began in space group P-3m1 with 14 atoms in the primitive cell, and didn't keep that symmetry."]}, "run_times": {"this_calculation": ["r²SCAN relaxation in a fixed cell, with its SCF unconverged, 2 runs (56 atoms, 7×7×7 k-mesh, spin-polarised): 67 min to 1.7 h each on 32 vCPUs (Intel Xeon).", "r²SCAN relaxation in a fixed cell, 9 runs (56 atoms, 7×7×7 k-mesh, spin-polarised): from 2.7 h (8 steps) to 9.9 h (11 steps) on 32 vCPUs (Intel Xeon), summing to 55 h.", "Together these used 1850 vCPU-hours."]}}